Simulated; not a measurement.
{"formula": "BiI3", "space_group": "R-3", "property": "relaxed structure and ground state", "method": {"name": "revPBE", "program": "dft", "in_general": "The crystal is relaxed with density functional theory in a plane-wave PAW code, using revPBE, a GGA functional, with spin. DFT starts from a learned potential's guess (PET-MAD or PET-OMat) where that lies near the starting structure, and from the starting structure too where the guess goes far. A few collinear magnetic orders are tried wherever a moment survives, and the relaxation keeps the starting symmetry unless such an order lowers it. All this is at 0 K, for perfectly ordered crystals, without zero-point energy, spin–orbit coupling, a Hubbard U or long-range dispersion forces.", "caveats": ["Spin–orbit coupling, which is left out, may narrow this gap. In our tests on 266 insulators with bismuth, pooled over methods from PBE and r²SCAN to hybrids and G₀W₀, it took 0.45 eV off the gap in the median, and up to 1.7."]}, "caution": "Some of these results are doubtful; see the notes after them.", "values": {"volume_Å3_per_atom": 66.9, "density_g_per_cm3": 3.66, "formation_energy_eV_per_atom": -0.504, "band_gap_eV": 2.58, "least_direct_gap_eV": 2.66, "magnetic_order": "none"}, "structure": {"cell": {"a": 8.023, "c": 28.804}, "sites": [["Bi", "6c", 0, 0, 0.1667], ["I", "18f", 0.0307, 0.3334, 0.8969]], "relaxed_in": "revPBE", "starting_structure": "a measured one from the Crystallography Open Database", "before_relaxation": {"space_group": "R-3", "cell": {"a": 7.516, "c": 20.718}, "sites": [["Bi", "6c", 0, 0, 0.1667], ["I", "18f", 0.002, 0.3415, 0.9195]]}}, "measured": ["Measured at an unlisted temperature: a = 7.516 Å and c = 20.718 Å (Zeitschrift für Kristallographie 123, 67, 1966; COD 8104287). The relaxed volume is 58.4% larger. In the measured cell, the relaxed fractional coordinates put every atom within 0.54 Å of its measured place."], "notes_on_the_results": {"notes": ["Relaxed BiI₃: space group R-3, 8 atoms in the primitive cell, 66.90 Å³ per atom, 3.66 g/cm³", "Neighbours: Bi has 6 I at 3.15 Å [BiI₆ octahedron, angles 85 to 96°]. I has 2 Bi at 3.15 Å (95° apart).", "The strongest bonds, judged by their lengths, form layers, and the shortest contact between those is I–I at 6.47 Å.", "DFT ends in this structure from a learned potential's guess, which lay near the starting structure.", "Formation energy: −0.504 eV per atom, from rhombohedral Bi (space group R-3m) and solid I₂ (space group Cmce).", "Magnetism: no moments survive from a start with parallel spins.", "Band gap (revPBE): 2.58 eV, indirect, from a point near k = (0.2, 0.4, 0.25) to the zone-boundary point k = (0, 0, 1.5). The least direct gap is 2.66 eV, at a point near k = (0.12, −0.01, 1.49). Spin–orbit coupling, which is left out, may narrow this gap. In our tests on 266 insulators with bismuth, pooled over methods from PBE and r²SCAN to hybrids and G₀W₀, it took 0.45 eV off the gap in the median, and up to 1.7. Here k is in the reciprocal axes of the conventional cell."], "on_the_method": {"caveats": ["Its layers, chains or molecules are all but unbound in this functional, so its volume probably depends on where the relaxation stopped."]}}, "run_times": {"this_calculation": ["revPBE single point (8 atoms, 3×3×3 k-mesh, spin-polarised): 11 s on 4 vCPUs (AMD EPYC).", "revPBE relaxation, 2 runs (8 atoms): 7 s (25 k-points, 2 steps) and 33 s (3×3×3 k-mesh, 17 steps) on 4 vCPUs (AMD EPYC).", "revPBE relaxation (8 atoms, 81 k-points, 2 steps): 10 s on 16 vCPUs (Intel Xeon).", "revPBE single point with band energies, 4 runs (8 atoms, 25 k-points): from 6 s (bands at 15 k-points) to 14 s (bands at 36 k-points) on 4 vCPUs (AMD EPYC), summing to 35 s.", "Together these used 8.4 vCPU-minutes."]}}